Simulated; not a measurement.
{"formula": "HfTaSi", "space_group": "I4/mmm", "property": "optical response and colour of a metal", "method": {"name": "r²SCAN", "program": "dft", "known_error": "In our tests on 21 metals, its reflectance near 633 nm missed the measured one by 4 percentage points in the median, but by 19 to 28 in copper, TiN and AuAl₂, and in an earlier test by 38 in VN."}, "notes": ["The spectrum is that of independent particles, without local fields or spin–orbit coupling. The free electrons' damping isn't calculated, but taken as 0.1 eV. The transitions between bands are smeared by 0.1 eV, and their lifetimes, which would smooth peaks and dips, are left out.", "A reflectance is a flat surface's at normal incidence, and the colour is that of its mirror reflection in daylight. They and ε are means over polarisations. The film is free-standing and has that mean ε, and the sunlight is AM1.5G. The sphere is far smaller than the wavelength, and a value for a range is a mean over photon energy.", "The lowest plasmon is taken as the first energy at which ε₁ rises through zero with an ε₂ under 2, or under 5 if that zero is sharp. The strongest peak of energy loss can lie far higher. Over 8 eV ε₁ often grazes zero, so the plasmon can be many eV wide, and another zero could have counted. Its energy hasn't been tested against measurement."], "caution": "The crystal's structure or ground state is in some doubt; see the notes after the results.", "values": {"unscreened_plasma_energy_of_free_electrons_eV": 4.43, "least_unscreened_plasma_energy_over_polarisations_eV": 3.86, "polarisation_of_plasmon_and_onset": "across c", "lowest_plasmon_eV": 19.46, "interband_onset_eV": null, "reflectance_percent": {"450 nm": 50, "550 nm": 52, "633 nm": 53, "650 nm": 54}, "permittivity_at_633_nm": {"ε1": 1.7, "ε2": 21}, "interband_ε2": {"0.5 eV": 38, "0.75 eV": 31, "1 eV": 30, "1.25 eV": 29, "1.5 eV": 28, "2 eV": 21, "3 eV": 14, "5 eV": 11}, "colour_CIELAB": {"L*": 77, "a*": -1, "b*": 3, "C*": 3}, "sunlight_absorbed_by_an_opaque_piece_percent": 43, "daylight_through_a_10_nm_film_percent": 22, "width_of_hyperbolic_range_eV": 0.0, "absorption_of_a_small_sphere_in_water_um2_per_um3": {"400 to 700 nm": 14, "700 to 1350 nm": 4.8}, "mean_interband_ε2_from_800_to_2500_nm": 31}, "structure": {"cell": {"a": 3.821, "c": 14.558}, "sites": [["Hf", "4e", 0, 0, 0.1776], ["Ta", "4c", 0, 0.5, 0], ["Si", "4e", 0, 0, 0.3662]], "relaxed_in": "r²SCAN", "starting_structure": "a calculated one, made by putting other elements into a structure from the Materials Project or the Crystallography Open Database and relaxing it with the learned potential PET-OMat"}, "ground_state": {"method": "r²SCAN", "program": "dft", "energy_above_hull_meV_per_atom": 41, "magnetic_order": "none"}, "notes_on_the_results": {"notes": ["The free electrons' plasma energy is 4.43 eV (4.7 across c and 3.9 along c). The plasmon is given for light polarised across c, where the crystal conducts best. That polarisation's ε₁ first rises through zero at 1.35 eV, but with an ε₂ of 29 that is too damped to count as a plasmon. The lowest zero that is sharp, or has little loss, is the plasmon at 19.46 eV.", "Up to 8 eV, the mean ε₂ of the transitions between bands has a local peak of 12 at 5.2 eV. For light polarised across c, the ε₂ of the transitions between bands is already over 1 at 0.3 eV, the lowest energy that is looked at, so no onset is given. A clear window, in which it stays under 1 just above the plasmon, is looked for only where the plasmon lies under 5 eV.", "At 633 nm, depending on the polarisation, it reflects 52% across c and 57% along c, a contrast of 5 points.", "The absorption of a small sphere of it in water has no strong, clear peak between 0.5 and 5 eV, but rises to 39 μm² per μm³ by 5 eV. The sphere's plasmon needs ε₁ near −3.5 and a small ε₂.", "From 5.42 eV to 7.93 eV, ε₁ is negative for one polarisation and positive for another, and that is the widest of several such stretches. But to count as hyperbolic it has to be larger in size than ε₂ in both, and no such range is 0.05 eV wide. Within that stretch it comes nearest at 7.48 eV, where ε is −2.7 + 9.7i across c and 2.5 + 9.2i along c.", "The remaining notes are on the crystal's structure and ground state.", "The crystal lies 41 meV per atom above another structure of this formula, one from OQMD in space group Pnma."]}, "run_times": {"this_property": ["r²SCAN single point with independent-particle optics (6 atoms, 512 k-points, 96 bands, k·p interpolation between the k-points): 61 s on 4 vCPUs (AMD EPYC)."]}}